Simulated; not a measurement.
{"formula": "TaMoPt2", "space_group": "I4/mmm", "property": "electric field gradients and quadrupole couplings", "method": {"name": "r²SCAN", "program": "dft", "known_error": "These runs use the DFT code's usual PAW data, as the ground state did."}, "notes": ["The gradients are for atoms at rest. Vzz is the tensor's principal value of largest size. A coupling is the size of eQVzz/h, for the isotope's tabulated quadrupole moment Q (Stone, IAEA, INDC(NDS)-0833, 2021).", "Spin–orbit coupling is left out, which can move the gradients at and beside Ta and Pt. In our tests it moved some heavy elements' by next to nothing, and Bi's in Bi₂Se₃ by over half.", "We haven't compared a gradient at Pt with measurement, so the known error doesn't cover it.", "The gradients are those of the magnetic state, whose order, uneven filling of the orbitals or slight distortion can give a site a gradient or an asymmetry that the structure's symmetry forbids. Where it makes a site's atoms differ, the largest is given. An NQR line leaves out the hyperfine field of that order, which would split it."], "caution": "Some of these results are doubtful; see the notes after them.", "structure": {"cell": {"a": 3.898, "c": 8.228}, "sites": [["Ta", "2a", 0, 0, 0], ["Mo", "2b", 0, 0, 0.5], ["Pt", "4d", 0, 0.5, 0.25]], "relaxed_in": "r²SCAN", "starting_structure": "a calculated one from the Alexandria database"}, "values": {"sites": {"Ta": {"Vzz_1e21_V_per_m2": 4.3, "asymmetry": 0.0, "isotope": "181Ta", "quadrupole_coupling_size_MHz": 330, "highest_NQR_line_MHz": 70.7}, "Mo": {"Vzz_1e21_V_per_m2": 0.25, "asymmetry": 0.0, "isotope": "95Mo", "quadrupole_coupling_size_MHz": 0.131, "highest_NQR_line_MHz": 0.039}, "Pt": {"Vzz_1e21_V_per_m2": -13.0, "asymmetry": 0.0, "Vzz_axis": "along c"}}}, "ground_state": {"method": "r²SCAN", "program": "dft", "energy_above_hull_meV_per_atom": 77, "magnetic_order": "ferromagnetic", "kind_of_order_is_decided_in_this_method": false}, "notes_on_the_results": {"notes": ["By Löwdin's projections in the DFT code, Pt's d orbitals hold 8.81 electrons, and dxy + dx²−y² − (dxz + dyz)/2 − dz² is +0.01, with z along the axis of Vzz. These counts move charge from anions to cations, so they compare only between sites with like neighbours, and to about 0.03 electron. A positive imbalance makes Vzz more positive, but uneven p orbitals, which aren't counted, often outweigh it.", "The gradient at Pt is what is left of large parts that cancel.", "At Ta and Mo, a coarser mesh of k-points may change the gradient by up to a quarter, or by 0.04 × 10²¹ V/m² where it is small.", "The remaining notes are on the crystal's structure and ground state.", "The magnetic order is undecided, since the lowest states are too close to rank with confidence. DFT often gives a metal weak moments that the real one lacks, so this one's may not be real."]}, "run_times": {"this_property": ["r²SCAN single point with electric field gradients (4 atoms, 16,000 k-points, spin-polarised): 65 s on 16 vCPUs (Intel Xeon).", "r²SCAN single point with electric field gradients on a coarser k-mesh as a check (4 atoms, 6,615 k-points, spin-polarised): 74 s on 4 vCPUs (Intel Xeon).", "r²SCAN single point (4 atoms, 3,456 k-points, spin-polarised): 2.2 min on 4 vCPUs (Intel Xeon).", "Together these used 31 vCPU-minutes."]}}